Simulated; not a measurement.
{"material": "CuZn(110) on ZrC(110) (rock salt structure)", "family": "metal films on conducting carbides and nitrides", "design": {"metal": "CuZn(110)", "substrate": "ZrC(110)"}, "interface": "CuZn(110) on ZrC(110) (rock salt structure)", "metal_structure": "caesium chloride", "model": "A clean film on a clean face, at 0 K. It is strained to a common cell with at least six of its atoms to a layer, and never to a smaller one or a multiple of that, even where the two lattices match, so it usually meets the face at many different sites. The work of adhesion is the work to part them, or twice the metal's surface energy if that is less. The contact angle follows from it by the Young–Dupré equation.", "method": "r²SCAN+rVV10 with PAW at 450 eV, in the DFT code. The learned potential PET-MAD searched for the face's reconstruction and the film's placing, and DFT relaxed the lowest that it found, with the ceramic's lower half held and the film's outer layers rigid. There is no dipole correction. The ceramic's surface energy is that of the lowest reconstruction that PET-MAD found in short searches of the face's smallest cell and of larger ones, by r²SCAN+rVV10, with its own PAW datasets and a smooth cutoff centred on 390 eV. It was relaxed on the slab's top, and the underside's share was taken off, so that the value is for a slab with it on both faces. A longer search might lower it. Each material's crystal, the ceramic's surface energy, the metal's and an insulator's band edges were calculated once beforehand, and aren't among this design's timed runs. The crystals and edges are from the DFT code, and a surface energy whose method isn't given above is from the DFT code.", "check_against_measurements": {"summary": "The work of adhesion was compared with published wetting, mostly read at second hand (Samsonov 1980, Xiao 1996, Nicholas 1998, Frage 2002, and others). Nearly all is of liquid drops, whose works were divided by 0.78, the median ratio of the liquids' measured tensions to the calculated surface energies. Only six pairs on these crystals were scored, too few for a verdict. Changes between Ag, Cu, Co and Ni on TiN were 0.89 J/m² off, against 1.68 for predicting none. The one change of substrate was 2.7 J/m² off, against a single doubtful angle for Co on ZrN, so the least change is supported only for a change of metal. On TiN and TiC, Ag, Cu, Co and Sn came out 0.5 to 1.2 J/m² too high. Pairs that reacted in the laboratory or were disputed were left out, though some are allowed here, such as Co on TiC. The angle was not scored, and the height is unchecked. Those six are all on the rock salt structure. Two that were found later, Cu on Mo₂C and Ag on Ti₂SnC, were missed by 0.1 and 0.2 J/m². The second was calculated to wet fully, so its value is just twice silver's surface energy. The other structures are unchecked, as are films of Sb, Bi and compounds.", "properties": {"work of adhesion": {"bar": "missed, with an error in a change of 1.30 J/m² where at most 0.45 was allowed, on 4 independent changes where 8 were needed", "least_change_taken_as_resolved": "1.5 J/m²"}}}, "warnings": ["The film is perfectly ordered, and none of its elements is let gather at a face. Its contact angle is only formal."], "caution": "Some of these results are doubtful; see the notes after them.", "work_of_adhesion_J_per_m2": null, "work_to_part_J_per_m2": null, "work_to_part_before_sides_relax_J_per_m2": null, "work_to_part_by_PET_MAD_J_per_m2": null, "given_back_as_sides_relax_J_per_m2": null, "contact_angle_degrees": null, "metal_surface_energy_J_per_m2": 1.61, "ceramic_surface_energy_mean_of_both_faces_J_per_m2": 3.29, "first_layer_above_highest_ceramic_atom_angstrom": 2.03, "first_layer_to_nearest_ceramic_atom": {"Cu–Zr": {"least_angstrom": 2.7, "mean_angstrom": 2.85, "film_atoms": 4, "film_atoms_near_the_least": 3, "near_means_within_angstrom": 0.35}, "Cu–C": {"least_angstrom": 1.96, "mean_angstrom": 2.71, "film_atoms": 4, "film_atoms_near_the_least": 2, "near_means_within_angstrom": 0.35}, "Zn–Zr": {"least_angstrom": 2.71, "mean_angstrom": 2.93, "film_atoms": 4, "film_atoms_near_the_least": 3, "near_means_within_angstrom": 0.35}, "Zn–C": {"least_angstrom": 2.02, "mean_angstrom": 2.78, "film_atoms": 4, "film_atoms_near_the_least": 2, "near_means_within_angstrom": 0.35}}, "in_the_top_angstrom_of_a_cell_of_the_bare_face": "1 C and 1 Zr, for the reconstruction under the film", "area_angstrom2": 46.9, "film_principal_strains": [-0.009, -0.009], "angle_as_laid_between_film_shortest_in_plane_bond_and_face_shortest_repeat_degrees": 0.0, "k_mesh": [5, 3, 1], "crystals": ["CuZn is indexed in Pm-3m, with a = 2.906 Å, as DFT relaxed it. It started from the Crystallography Open Database's entry 9008814, which PET-MAD relaxed first."], "structure_relaxed_by_PET_MAD": {"cell_angstrom": [[3.326, 4.703, 0.0], [-6.651, 4.703, 0.0], [0.0, 0.0, 26.096]], "elements": ["Zr", "Zr", "Zr", "C", "C", "C", "Zr", "Zr", "Zr", "C", "C", "C", "Zr", "Zr", "Zr", "C", "C", "C", "Zr", "Zr", "Zr", "C", "C", "C", "Zr", "Zr", "Zr", "C", "C", "C", "Zn", "Zn", "Zn", "Zn", "Cu", "Cu", "Cu", "Cu", "Zn", "Zn", "Zn", "Zn", "Cu", "Cu", "Cu", "Cu", "Zn", "Zn", "Zn", "Zn", "Cu", "Cu", "Cu", "Cu", "Zn", "Zn", "Zn", "Zn", "Cu", "Cu", "Cu", "Cu"], "positions_angstrom": [[-1.66, 7.056, 5.546], [-4.986, 7.056, 5.546], [-1.66, 2.353, 5.546], [-1.664, 4.703, 5.5], [-4.989, 4.703, 5.5], [1.662, 4.703, 5.5], [-3.324, 4.704, 7.051], [-6.65, 4.704, 7.051], [0.001, 4.704, 7.051], [-3.324, 7.056, 7.003], [0.001, 2.353, 7.003], [-3.324, 2.353, 7.003], [-1.663, 7.054, 8.739], [1.663, 2.352, 8.739], [-1.663, 2.352, 8.739], [-1.663, 4.703, 8.739], [-4.988, 4.703, 8.739], [1.663, 4.703, 8.739], [-3.332, 4.697, 10.412], [-6.648, 4.706, 10.372], [0.002, 4.703, 10.457], [-3.331, 7.046, 10.437], [-0.011, 2.365, 10.464], [-3.322, 2.339, 10.463], [-1.675, 7.023, 11.942], [-4.999, 7.071, 11.967], [-1.664, 2.353, 11.993], [-1.699, 4.72, 12.099], [-4.996, 4.702, 11.978], [1.712, 4.703, 12.054], [-5.422, 9.492, 14.11], [-8.534, 12.114, 14.632], [-3.461, 11.714, 14.449], [-6.878, 14.151, 13.396], [-6.109, 11.947, 14.54], [-3.217, 9.254, 13.161], [-7.888, 9.483, 14.067], [-4.245, 7.138, 14.573], [-6.968, 10.584, 16.385], [-3.387, 8.382, 16.488], [-5.03, 13.054, 16.435], [-1.972, 10.586, 16.397], [-4.494, 10.629, 16.436], [-7.487, 13.045, 16.562], [-5.857, 8.328, 16.401], [-9.474, 10.587, 16.369], [-5.169, 9.499, 18.541], [-8.494, 11.851, 18.541], [-3.506, 11.851, 18.541], [-6.831, 14.202, 18.541], [-6.0, 11.851, 18.541], [-2.674, 9.499, 18.541], [-7.663, 9.499, 18.541], [-4.337, 7.148, 18.541], [-6.831, 10.675, 20.596], [-3.506, 8.324, 20.596], [-5.169, 13.027, 20.596], [-1.843, 10.675, 20.596], [-4.337, 10.675, 20.596], [-7.663, 13.027, 20.596], [-6.0, 8.324, 20.596], [-9.326, 10.675, 20.596]]}, "structure_relaxed_by_DFT": {"cell_angstrom": [[3.326, 4.703, 0.0], [-6.651, 4.703, 0.0], [0.0, 0.0, 26.096]], "elements": ["Zr", "Zr", "Zr", "C", "C", "C", "Zr", "Zr", "Zr", "C", "C", "C", "Zr", "Zr", "Zr", "C", "C", "C", "Zr", "Zr", "Zr", "C", "C", "C", "Zr", "Zr", "Zr", "C", "C", "C", "Zn", "Zn", "Zn", "Zn", "Cu", "Cu", "Cu", "Cu", "Zn", "Zn", "Zn", "Zn", "Cu", "Cu", "Cu", "Cu", "Zn", "Zn", "Zn", "Zn", "Cu", "Cu", "Cu", "Cu", "Zn", "Zn", "Zn", "Zn", "Cu", "Cu", "Cu", "Cu"], "positions_angstrom": [[-1.66, 7.056, 5.546], [-4.986, 7.056, 5.546], [-1.66, 2.353, 5.546], [-1.664, 4.703, 5.5], [-4.989, 4.703, 5.5], [1.662, 4.703, 5.5], [-3.324, 4.704, 7.051], [-6.65, 4.704, 7.051], [0.001, 4.704, 7.051], [-3.324, 7.056, 7.003], [0.001, 2.353, 7.003], [-3.324, 2.353, 7.003], [-1.663, 7.054, 8.739], [1.663, 2.352, 8.739], [-1.663, 2.352, 8.739], [-1.663, 4.703, 8.739], [-4.988, 4.703, 8.739], [1.663, 4.703, 8.739], [-3.331, 4.703, 10.386], [-6.644, 4.704, 10.364], [0.011, 4.707, 10.413], [-3.329, 7.052, 10.424], [-0.004, 2.366, 10.439], [-3.314, 2.342, 10.448], [-1.665, 7.028, 11.936], [-4.998, 7.066, 11.956], [-1.654, 2.361, 11.979], [-1.7, 4.725, 12.073], [-4.989, 4.711, 11.963], [1.707, 4.711, 12.042], [-5.447, 9.509, 14.064], [-8.549, 12.07, 14.613], [-3.478, 11.737, 14.43], [-6.914, 14.147, 13.417], [-6.118, 11.958, 14.511], [-3.202, 9.265, 13.174], [-7.916, 9.449, 14.024], [-4.276, 7.172, 14.553], [-7.001, 10.572, 16.316], [-3.384, 8.387, 16.447], [-5.02, 13.046, 16.388], [-2.003, 10.602, 16.361], [-4.529, 10.62, 16.361], [-7.487, 13.052, 16.502], [-5.853, 8.343, 16.342], [-9.513, 10.563, 16.31], [-5.166, 9.492, 18.478], [-8.491, 11.844, 18.478], [-3.503, 11.844, 18.478], [-6.828, 14.196, 18.478], [-5.997, 11.844, 18.478], [-2.671, 9.492, 18.478], [-7.66, 9.492, 18.478], [-4.334, 7.141, 18.478], [-6.828, 10.668, 20.533], [-3.503, 8.317, 20.533], [-5.166, 13.02, 20.533], [-1.84, 10.668, 20.533], [-4.334, 10.668, 20.534], [-7.66, 13.02, 20.534], [-5.997, 8.317, 20.534], [-9.322, 10.668, 20.534]]}, "notes_on_the_results": {"warnings": ["The first layer has been pulled out of shape. For 1 of its 4 Cu, the nearest atom of the film's other layers is 3.39 Å away, against 2.51 Å as it was laid. Parting the film just behind that layer wasn't calculated.", "The film wasn't laid on the reconstruction whose surface energy is given, but on a costlier one. On the lower one its height, its structure and any barrier could differ a good deal.", "In every placing that PET-MAD tried, some atom left its layer, so this interface is not abrupt."], "why_null": "Values of work_of_adhesion_J_per_m2, work_to_part_J_per_m2, work_to_part_before_sides_relax_J_per_m2, work_to_part_by_PET_MAD_J_per_m2, given_back_as_sides_relax_J_per_m2 and contact_angle_degrees that aren't known to be sound are left out."}, "run_times": ["search of a film's placings with PET-MAD (62 atoms): 73 s on 16 vCPUs (AMD EPYC).", "r²SCAN+rVV10 relaxation of a slab, 5 runs (30 to 62 atoms): 56 to 477 s each on 16 vCPUs (AMD EPYC, Intel Xeon)."]}